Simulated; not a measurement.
{"material": "amorphous Si₄O₅N₂", "defect": "Ge in place of Si", "method": "These results are calculated by density functional theory, in the hybrid HSE06 unless a key names another functional. The film is modelled by 6 periodic cells, with no surface, which were chosen from 32 for a low energy, a wide gap and few dangling bonds. First learned NEP potentials quenched them from the melt at about 4 K/ps and a chosen density, with springs against gas molecules, and the learned PET-MAD-S 1.6 annealed those. r²SCAN then aged each by keeping whichever of over 100 local disturbances lowered it, and r²SCAN+rVV10 relaxed it to zero stress. Plain r²SCAN then relaxed its atoms once more. Each site is a random Si atom of a cell. The film only relaxes about the defect, and isn't melted or annealed with it, so an impurity that was there during growth may be bonded otherwise. Our plane-wave PAW DFT code relaxed each charge at fixed volume and spin, first in r²SCAN (500 eV) from distorted starts and from the neighbouring charges' structures, and then in HSE06 (450 eV) from the best of those, at the k-point (¼, ¼, ¼), with Γ too for the band edges. Spin–orbit coupling and zero-point motion are left out. Charged cells have Kumagai and Oba's correction, and vertical levels that of Gake et al., both in our own code, with the film's dielectric constants from perturbation theory in r²SCAN, at Γ in one to three of its cells.", "known_error": "In our tests, mostly on vacancies, H and main-group guests in oxides and nitrides, a site's thermodynamic level in HSE06 moved by 0.05 eV in VASP at the same structures (root mean square), by 0.2 in a cell four times as large, and by 0.2 with 60% more starts, which moved a mean of six sites by 0.1. Most hardly moved, and a few by 1 eV or more. Those starts moved HSE06's vertical levels by 0.4 eV, and formation energies in both HSE06 and r²SCAN by 0.2, apart from two sites in Si₃N₄. Where we compared them, HSE06's gaps of such cells lay from about 1.5 eV under measured ones (SiO₂ and AlN) to about 1 over (Nb₂O₅), so whether a level near an edge is in a real film's gap isn't settled.", "check_against_measurements": "We found no measured level of an identified defect in an amorphous nitride. In HSE06, eleven vertical levels in amorphous oxides were 0.9 eV from measured absorption, photoemission and detrapping energies (root mean square), which misses our bar of 0.6, though an absorption also has the attraction that these leave out. The error in a change was 1.2 eV, against 2.1 for predicting none. HSE06's thermodynamic levels in two silicate glasses failed against redox potentials in melts: under 80% of pairs were in order, and changes were worse than predicting none. A melt compensates each charge and these cells don't, and the errors follow the defect's charge, by about 1 eV for each unit.", "warnings": ["Some of these results are doubtful; see the notes after them."], "definitions": "A level is the Fermi level at which two relaxed charges are equal in energy, whatever barrier lies between them. A vertical level keeps the atoms of its first charge, and has no attraction between electron and hole. Each method's edges are its own highest filled and lowest empty levels of the same cell with nothing added. They can be tail states, and they and the film's own traps can lie on the miscoordinated atoms that a fast quench leaves. U is the level at which a charge gains an electron less that at which it loses one. It is given only at sites where every carrier is on or beside the defect, and the spin on the Ge changes in both steps with no bond between anions made or broken, so its mean needn't be the difference of the mean levels. A carrier counts as spread if under about half of it lies in a sphere of 15 atoms' volume. So small a cell can't hold a shallow, hydrogen-like state. A state with no unpaired electron is spin-restricted. Each method has its own state of each charge, which is the lowest that it found, except that one with a spread carrier has to be 0.7 eV lower to count, and one with a carrier trapped elsewhere 0.5 eV. Charges that weren't tried can be lower, as the film itself can trap further carriers. A bond is any contact within 0.45 Å of the covalent radii's sum that no third atom bridges at over 80°. Formation energies have the Fermi level at the method's own valence edge, and exchange atoms with Ge and Si. They leave out what the glass itself gained, where undoing the defect shows a gain. If the Ge held all the change, its formal valence would be the charge plus 4. An atom's spin or share is that in its Voronoi cell.", "charges_tried": ["+1", "0", "−1", "−2"], "site": "6 of 6", "place_angstrom": [4.06, 10.2, 0.36], "bonds_of_the_Si_that_was_there_in_r2scan": "O at 1.62, O at 1.67, N at 1.77, N at 1.79 Å", "the_host_cells_atoms_by_number_of_bonds_in_r2scan": {"N": {"2": 1, "3": 19}, "O": {"2": 50}, "Si": {"3": 1, "4": 39}}, "structure_before_relaxing_made_from_the_r2scan_host": {"lattice_angstrom": [[11.639, 0.125, -0.219], [0.125, 11.409, -0.137], [-0.219, -0.137, 11.221]], "positions_angstrom": {"N1": [8.12, 10.41, 4.03], "N2": [9.36, 0.56, 6.52], "N3": [5.11, 6.68, 9.82], "N4": [4.92, 9.62, 1.82], "N5": [10.39, 4.58, 4.05], "N6": [7.69, 3.04, 0.42], "N7": [8.94, 5.2, 1.93], "N8": [-0.1, 7.8, 9.24], "N9": [3.77, 2.01, 8.81], "N10": [6.03, 2.82, 7.15], "N11": [2.62, 10.43, 1.35], "N12": [6.72, 1.04, 2.52], "N13": [0.15, 7.5, 0.45], "N14": [10.82, 1.34, 8.37], "N15": [5.14, 2.8, 1.83], "N16": [5.77, 8.65, 4.25], "N17": [9.09, 8.79, 10.3], "N18": [6.52, 9.17, 8.76], "N19": [7.24, 10.09, 6.27], "N20": [10.32, 3.21, 6.05], "O21": [1.63, 0.79, 9.92], "O22": [9.0, 10.52, 8.47], "O23": [10.14, 2.74, 1.54], "O24": [1.78, 6.83, 2.58], "O25": [3.99, 0.15, 11.02], "O26": [11.39, 1.98, 3.76], "O27": [6.8, 8.66, 0.02], "O28": [10.94, 6.97, 2.81], "O29": [6.47, 1.94, 9.36], "O30": [1.51, 8.33, 7.02], "O31": [6.81, 4.61, 9.1], "O32": [7.72, 3.83, 5.15], "O33": [6.71, 7.11, 2.31], "O34": [9.65, 4.24, 10.77], "O35": [1.25, 3.5, 5.06], "O36": [3.26, 4.7, 9.05], "O37": [4.26, 7.05, 2.67], "O38": [3.21, 3.71, 6.64], "O39": [8.88, 7.87, 1.41], "O40": [0.13, 2.66, 10.81], "O41": [3.54, 6.96, 7.78], "O42": [3.2, 2.75, 0.05], "O43": [8.24, 10.43, 1.23], "O44": [1.72, 5.82, 6.23], "O45": [9.09, 5.71, 6.29], "O46": [4.17, 9.08, 10.32], "O47": [1.31, 2.94, 8.44], "O48": [11.62, 4.85, 1.42], "O49": [5.34, 0.11, 7.84], "O50": [7.44, 6.06, 0.03], "O51": [4.67, 9.39, 6.62], "O52": [8.29, 7.85, 5.11], "O53": [3.16, 5.06, 4.18], "O54": [0.12, 10.09, -0.1], "O55": [5.31, 2.63, 4.48], "O56": [4.01, 0.62, 3.23], "O57": [0.45, 9.22, 2.4], "O58": [0.14, 0.42, 1.9], "O59": [3.25, 4.86, 1.61], "O60": [8.62, 7.87, 7.78], "O61": [3.39, 7.6, 5.29], "O62": [9.38, 0.69, 2.84], "O63": [10.71, 7.83, 6.32], "O64": [7.2, 1.27, 5.3], "O65": [5.22, 4.52, -0.13], "O66": [11.38, 10.12, 7.49], "O67": [0.38, 5.12, 10.25], "O68": [3.37, 9.87, 4.19], "O69": [2.34, 6.84, 10.17], "O70": [8.63, 2.96, 8.0], "Si71": [11.46, 4.39, -0.17], "Si72": [0.51, 1.89, 9.44], "Si73": [4.17, 3.78, 0.84], "Si74": [3.1, 5.95, 2.8], "Si75": [10.68, 1.49, 2.4], "Si76": [2.38, 4.53, 5.5], "Si77": [6.56, 2.73, 5.54], "Si78": [10.83, 8.68, 10.42], "Si79": [3.13, 1.33, 10.28], "Si80": [7.97, 6.51, 1.48], "Si81": [9.78, 2.12, 7.2], "Si82": [5.96, 10.03, 7.37], "Si83": [7.32, 9.12, 4.83], "Si84": [7.12, 3.17, 8.47], "Si85": [9.25, 4.4, 5.37], "Si86": [10.52, 5.41, 2.57], "Si87": [3.54, 6.28, 9.24], "Si88": [11.34, 3.29, 4.67], "Si89": [5.46, 8.11, 2.62], "Si90": [0.43, 7.6, 2.13], "Si91": [8.14, 11.36, 5.52], "Si92": [6.05, 5.34, 10.33], "Si93": [9.06, 3.79, 0.85], "Si94": [4.32, 8.9, 5.12], "Si95": [8.29, 9.09, 8.79], "Si96": [2.52, 7.18, 6.57], "Si97": [2.87, 3.36, 8.21], "Si98": [8.32, 9.03, 0.45], "Si99": [0.73, 6.69, 10.3], "Si100": [0.03, 8.41, 7.64], "Si101": [8.13, 11.3, 2.59], "Si102": [9.18, 7.32, 6.36], "Si103": [0.88, 10.41, 1.33], "Si104": [5.59, 8.34, 9.97], "Si105": [10.26, 11.23, 7.73], "Si106": [6.69, 2.3, 1.39], "Si107": [5.2, 1.7, 3.16], "Si108": [5.31, 1.65, 8.22], "Si109": [3.7, 10.49, 2.74], "Ge110": [4.06, 10.2, 0.36]}}, "gap_in_hse06_ev": 5.7, "gap_in_r2scan_ev": 4.69, "levels": [{"charges": "+1/0", "above_valence_edge_in_hse06_ev": 0.13, "below_conduction_edge_in_hse06_ev": 5.57, "above_valence_edge_in_r2scan_ev": -0.37, "notes_on_hse06": ["Here a carrier lies mainly on the film's atoms beyond the defect's first neighbours at charge +1, in a trap that the film has anyway or that the defect made."]}, {"charges": "0/−1", "above_valence_edge_in_hse06_ev": 3.97, "below_conduction_edge_in_hse06_ev": 1.73, "above_valence_edge_in_r2scan_ev": 3.13}, {"charges": "−1/−2", "above_valence_edge_in_hse06_ev": 3.37, "below_conduction_edge_in_hse06_ev": 2.33, "above_valence_edge_in_r2scan_ev": 2.67}, {"charges": "0/−2", "above_valence_edge_in_hse06_ev": 3.67, "below_conduction_edge_in_hse06_ev": 2.03, "above_valence_edge_in_r2scan_ev": 2.9}], "vertical_levels": [{"from_charge": "0", "to_charge": "−1", "above_valence_edge_in_hse06_ev": 6.15, "below_conduction_edge_in_hse06_ev": -0.45, "notes_on_hse06": ["Here it lies within the conduction band."]}, {"from_charge": "−1", "to_charge": "−2", "above_valence_edge_in_hse06_ev": 4.7, "below_conduction_edge_in_hse06_ev": 1.0}, {"from_charge": "−2", "to_charge": "−1", "above_valence_edge_in_hse06_ev": 2.18, "below_conduction_edge_in_hse06_ev": 3.52}], "u_by_charge_in_hse06_ev": {"−1": -0.59}, "states_in_hse06": [{"charge": "+1", "unpaired_electrons": 1, "carriers": "some trapped elsewhere in the film", "lowest_of_the_charges_tried_at_fermi_levels": "below 0.13 eV", "formation_energy_in_r2scan_ev": 3.19, "correction_included_in_hse06_ev": 0.42, "bonds_of_the_added_Ge": "O at 1.73, O at 1.79, N at 1.86, N at 1.89 Å", "atoms_with_most_spin": [{"atom": "N6", "spin": 0.79, "from_the_added_atom_angstrom": 5.6, "bonds": "Si at 1.64, Si at 1.70 Å"}], "other_minima": [{"uncorrected_energy_over_this_in_hse06_ev": 0.12, "unpaired_electrons": 1}], "unpaired_electrons_tried_in_either_method": [1], "starts": {"HSE06": 3, "r²SCAN": 9}, "largest_force_ev_per_angstrom": 0.037, "relaxed_positions_of_atoms_that_moved_over_0.15_angstrom": {"N6": [7.78, 2.89, 0.44], "O23": [10.0, 2.68, 1.51], "O65": [5.33, 4.42, -0.15]}}, {"charge": "0", "unpaired_electrons": 0, "lowest_of_the_charges_tried_at_fermi_levels": "above 0.13 eV and below 3.67 eV", "formation_energy_in_r2scan_ev": 2.82, "bonds_of_the_added_Ge": "O at 1.74, O at 1.79, N at 1.86, N at 1.89 Å", "unpaired_electrons_tried_in_either_method": [0], "starts": {"HSE06": 1, "r²SCAN": 12}, "largest_force_ev_per_angstrom": 0.032}, {"charge": "−1", "unpaired_electrons": 1, "carriers": "on or beside the defect", "formation_energy_in_r2scan_ev": 5.95, "correction_included_in_hse06_ev": 0.21, "bonds_of_the_added_Ge": "O at 1.81, N at 1.87, N at 1.90 Å", "atoms_with_most_spin": [{"atom": "Ge110", "spin": 0.53}, {"atom": "N11", "spin": 0.13, "from_the_added_atom_angstrom": 1.9, "bonds": "Si at 1.73, Si at 1.76, Ge at 1.90 Å"}, {"atom": "O46", "spin": 0.12, "from_the_added_atom_angstrom": 1.8, "bonds": "Si at 1.64, Ge at 1.81 Å"}], "other_minima": [{"uncorrected_energy_over_this_in_hse06_ev": 0.34, "unpaired_electrons": 1}], "unpaired_electrons_tried_in_either_method": [1], "starts": {"HSE06": 2, "r²SCAN": 13}, "largest_force_ev_per_angstrom": 0.02, "relaxed_positions_of_atoms_that_moved_over_0.15_angstrom": {"N4": [4.76, 9.29, 2.03], "N6": [7.47, 2.82, 0.42], "N7": [8.84, 5.08, 1.85], "N9": [3.93, 2.15, 8.72], "N10": [6.13, 2.9, 7.06], "N11": [2.49, 10.38, 1.54], "N12": [6.49, 0.89, 2.3], "N14": [10.97, 1.33, 8.34], "N16": [5.81, 8.55, 4.39], "O21": [1.97, 0.88, 9.97], "O25": [4.82, 1.04, 11.01], "O28": [10.88, 6.81, 2.75], "O29": [6.65, 1.91, 9.19], "O34": [9.51, 4.03, 10.73], "O35": [1.18, 3.43, 5.17], "O37": [4.32, 6.79, 2.9], "O42": [3.19, 3.04, -0.1], "O46": [4.23, 9.32, 10.29], "O48": [11.53, 4.75, 1.34], "O53": [2.99, 4.98, 4.17], "O57": [0.25, 9.12, 2.43], "O58": [-0.07, 0.31, 1.96], "O59": [3.1, 4.92, 1.59], "O62": [9.19, 0.81, 2.97], "O64": [7.33, 1.34, 5.23], "O65": [5.2, 4.72, -0.02], "O67": [0.18, 5.07, 10.19], "O68": [3.46, 9.98, 4.34], "Si71": [11.33, 4.26, -0.23], "Si72": [0.71, 1.86, 9.45], "Si75": [10.53, 1.46, 2.42], "Si79": [3.45, 1.6, 10.28], "Si86": [10.42, 5.28, 2.47], "Si89": [5.46, 7.91, 2.83], "Si93": [8.83, 3.59, 0.8], "Si101": [7.99, 11.34, 2.54], "Si103": [0.76, 10.34, 1.44], "Si106": [6.19, 1.93, 0.87], "Si108": [5.43, 1.7, 8.11], "Ge110": [3.55, 9.1, 0.61]}}, {"charge": "−2", "unpaired_electrons": 0, "carriers": "on or beside the defect", "lowest_of_the_charges_tried_at_fermi_levels": "above 3.67 eV", "formation_energy_in_r2scan_ev": 8.62, "correction_included_in_hse06_ev": 1.12, "bonds_of_the_added_Ge": "O at 1.96, N at 1.99, N at 2.05 Å", "unpaired_electrons_tried_in_either_method": [0, 2], "starts": {"HSE06": 1, "r²SCAN": 27}, "largest_force_ev_per_angstrom": 0.023, "relaxed_positions_of_atoms_that_moved_over_0.15_angstrom": {"N4": [4.74, 9.3, 2.05], "N6": [7.45, 2.81, 0.43], "N7": [8.82, 5.08, 1.85], "N9": [3.92, 2.1, 8.71], "N11": [2.46, 10.43, 1.6], "N12": [6.48, 0.9, 2.31], "N14": [10.98, 1.33, 8.33], "N15": [4.99, 2.85, 1.83], "N16": [5.8, 8.52, 4.42], "O21": [1.95, 0.89, 9.98], "O22": [9.17, 10.46, 8.5], "O23": [10.0, 2.66, 1.51], "O25": [4.82, 1.04, 11.02], "O28": [10.86, 6.81, 2.74], "O29": [6.65, 1.91, 9.19], "O34": [9.48, 4.01, 10.74], "O36": [3.47, 4.71, 8.96], "O37": [4.32, 6.78, 2.93], "O42": [3.19, 3.04, -0.11], "O46": [4.23, 9.36, 10.31], "O48": [11.5, 4.75, 1.33], "O53": [3.02, 4.95, 4.16], "O57": [0.23, 9.1, 2.44], "O58": [-0.16, 0.28, 1.97], "O59": [3.1, 4.93, 1.58], "O62": [9.14, 0.83, 3.01], "O65": [5.21, 4.72, -0.01], "O67": [0.1, 5.07, 10.17], "O68": [3.49, 10.03, 4.36], "O69": [2.2, 6.67, 9.93], "Si71": [11.29, 4.26, -0.24], "Si72": [0.71, 1.86, 9.45], "Si75": [10.49, 1.45, 2.43], "Si79": [3.45, 1.59, 10.29], "Si86": [10.4, 5.28, 2.47], "Si89": [5.43, 7.94, 2.83], "Si93": [8.81, 3.59, 0.81], "Si99": [0.62, 6.6, 10.24], "Si101": [7.96, 11.34, 2.56], "Si103": [0.78, 10.34, 1.48], "Si104": [5.56, 8.52, 10.03], "Si106": [6.17, 1.93, 0.89], "Si108": [5.44, 1.69, 8.12], "Ge110": [3.41, 8.89, 0.64]}}], "notes_on_the_results": {"warnings": ["HSE06 often shares a hole between two O in silica, as at five of our six sites of Al there, where spin resonance finds it on one."]}}